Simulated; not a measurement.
{"formula": "C11H19ClNNbOSi", "space_group": "P-1", "property": "band gap under pressure", "method": {"name": "r²SCAN+rVV10, from cells of slightly less and more volume with the shape and atoms relaxed, at 0 K", "program": "dft", "known_error": "In our tests of r²SCAN on nine mostly stiff crystals without moments, the gap's dE/d ln V was on average 1.0 eV from the measured one and its dE/dP 7 meV per GPa, though a soft crystal's error per GPa can be many times that."}, "notes": ["Its molecules, chains or layers are only weakly bound to one another, so the modulus, and any slope per GPa, is rough.", "The remaining notes are on the crystal's structure and ground state.", "In a crystal of molecules, the gap in r²SCAN+rVV10 was typically 35 to 45% narrower than by G₀W₀ in our tests."], "caution": "Some of these results are doubtful; see the notes after them.", "structure": {"cell": {"a": 7.224, "b": 8.712, "c": 11.519, "alpha": 77.77, "beta": 80.74, "gamma": 82.35}, "sites": [["N", "2i", 0.1602, 0.2509, 0.2121], ["H", "2i", 0.0263, 0.9804, 0.6029], ["H", "2i", 0.06, 0.1349, 0.039], ["H", "2i", 0.0719, -0.0157, 0.168], ["H", "2i", 0.1039, 0.6091, 0.0248], ["H", "2i", 0.189, 0.2741, 0.8326], ["H", "2i", 0.2282, 0.9778, 0.6702], ["H", "2i", 0.2415, 0.9765, 0.0397], ["H", "2i", 0.2508, 0.9834, 0.5147], ["H", "2i", 0.285, 0.5982, 0.3682], ["H", "2i", 0.3133, 0.3401, 0.9878], ["H", "2i", 0.3221, 0.9611, 0.2959], ["H", "2i", 0.3711, 0.4407, 0.546], ["H", "2i", 0.3979, 0.5317, 0.1502], ["H", "2i", 0.4492, 0.2538, 0.6257], ["H", "2i", 0.4681, 0.2874, 0.4675], ["H", "2i", 0.5023, 0.3043, 0.0743], ["H", "2i", 0.4823, 0.174, 0.9798], ["H", "2i", 0.4881, 0.1028, 0.266], ["H", "2i", 0.5069, 0.9597, 0.1744], ["Nb", "2i", 0.0291, 0.4022, 0.2794], ["Si", "2i", 0.1411, 0.2465, 0.5648], ["C", "2i", 0.0076, 0.6866, 0.3036], ["C", "2i", 0.0491, 0.3127, 0.809], ["C", "2i", 0.1042, 0.6243, 0.1156], ["C", "2i", 0.1558, 0.0556, 0.0941], ["C", "2i", 0.1623, 0.0275, 0.5895], ["C", "2i", 0.1996, 0.62, 0.2963], ["C", "2i", 0.2595, 0.5834, 0.1812], ["C", "2i", 0.2815, 0.1489, 0.1427], ["C", "2i", 0.3791, 0.3141, 0.5486], ["C", "2i", 0.402, 0.2482, 0.0398], ["C", "2i", 0.4079, 0.0359, 0.2251], ["O", "2i", 0.0338, 0.3292, 0.4481], ["Cl", "2i", 0.2816, 0.6175, 0.7587]], "relaxed_in": "r²SCAN+rVV10", "starting_structure": "a measured one from the Crystallography Open Database"}, "values": {"gap_slope_with_pressure_meV_per_GPa": -66.5, "gap_slope_with_log_volume_eV": 0.67, "least_direct_gap_slope_with_log_volume_eV": 0.72, "hydrostatic_bulk_modulus_GPa": 10.1}, "ground_state": {"method": "r²SCAN+rVV10", "program": "dft", "energy_above_hull_meV_per_atom": 133, "band_gap_eV": 3.24, "magnetic_order": "none"}, "notes_on_the_results": {"notes": ["With 2% less and more volume (steps of 0.02 in ln V), and the shape and atoms relaxed, the pressure changes by +0.22 and −0.18 GPa, which is a bulk modulus of 10.1 GPa. Each 1% of volume changes a by 0.51%, b by 0.23% and c by 0.20%, and the angles too.", "The r²SCAN+rVV10 gap changes by −14 meV when squeezed and by +13 meV when stretched, so dE/d ln V is 0.67 eV and dE/dP is −66.5 meV per GPa.", "The least direct gap changes by −15 meV when squeezed and by +14 meV when stretched, so its dE/d ln V is 0.72 eV and its dE/dP is −70.8 meV per GPa.", "A slope of under 1 eV in the volume is within the method's error, so even its sign is unsure.", "The remaining notes are on the crystal's structure and ground state.", "Its volume ends 7% smaller than in the measured structure from which it began. The calculation leaves out thermal and zero-point expansion."]}, "run_times": {"this_property": ["r²SCAN+rVV10 relaxation in a fixed cell, 11 runs (70 atoms, 60 k-points): from 46 s (1 step) to 7.3 min (8 steps) on 16 vCPUs (Intel Xeon), summing to 27 min.", "r²SCAN+rVV10 single point with band energies, 3 runs (70 atoms, 18 k-points, bands at 38 k-points): 18 to 34 s each on 16 vCPUs (Intel Xeon), summing to 79 s.", "Together these used 7.7 vCPU-hours."]}}